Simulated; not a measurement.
{"material": "Hf0.75Zr0.25O2 with uncompensated vacancies on 6.25% of the O sites, stress-free", "series": ["Hf0.75Zr0.25O2 with n uncompensated anion vacancies, in a cell of 32 formula units, stress-free: the number n changes", "Fluorite oxides with 4 uncompensated anion vacancies, in a cell of 32 formula units, stress-free: the host changes"], "method": "Plane-wave PAW DFT in our DFT code, with static nuclei, in a neutral periodic cell of 32 formula units, Hf24Zr8O60. Structures were searched with the learned potential PET-MAD, which also proposed the steps, and relaxed on r²SCAN+rVV10's forces at the k-point (¼, ¼, ¼). Values in r²SCAN, PBEsol and LDA are each relaxed again in that functional, on its own lattice, and HSE06's are single points on the r²SCAN+rVV10 structures. Energies, gaps and charges are taken on four k-points that include Γ, after a search for lower electronic states, which also tries spin in the main method, and in the others if the gap is narrow. A gap is between the last filled and the first empty level there, a defect's included. The smooth cutoff is centred at 570 eV, or 510 eV in HSE06. The cell's edges are free and its angles held, but for the monoclinic phase's own. The polar phase's long axis is a, its polar and spacer layers alternate along b, and its polar axis is c. Space groups are those of the pure oxides. Each phase was tested for a plateau by relaxing its atoms further, towards 0.001 eV/Å, and then its cell if they moved, and any fall of over 0.5 meV per formula unit was kept. The cations are in one fixed quasi-random arrangement. Coordinations are Hoppe's effective ones, with their weighted bond lengths. Uncompensated vacancies were put in one at a time, and r²SCAN+rVV10 tried each on every distinct site of each stress-free phase. The search for the tetragonal phase leans against forms in which Hf and Zr lose their eighth bond, and of two searches for a sevenfold phase, one that keeps it whole is preferred to one that half collapses. Two cells' levels are lined up by the mean electrostatic potential at their O atoms. There is no vibrational, surface or interface energy.", "known_errors": ["The checks against measurements give mean differences, for r²SCAN+rVV10 unless another method is named. Our marks were set beforehand. A value's is in brackets, and changes between compositions or stresses have to be within 50% of their size, with 80% going the right way.", "The polar phase's lattice constants, against measured ones of HfO2 with Ce, Y or Zr and of ZrO2: 0.6% off on 16 values (mark 1%). This met our marks.", "The HSE06 gap, against a film of Hf0.5Zr0.5O2: 6% too high on 1 value (mark 10%). This met our marks.", "The tetragonal phase's energy over the monoclinic's at 0 K, against the heats of that change in hot HfO2 and ZrO2: 28% too high on 2 values (mark 30%); the change is 98% off. This missed our marks.", "Whether the dopants with which one lab found a high remanent polarisation (Y, La, Sr, Ba, Nd, Sm and Er) favour polar over monoclinic HfO2, at 6.25%, more than those with a low one (Al, Ga, In, Mg, Co and Ni): 42 of 42 pairs go the right way. This met our marks. The order within either group wasn't tested.", "Which way HfO2's phases move with more Y, Sr, Ba, Mg or Ce, against experiment: 5 of 6 go the right way. This met our marks. The wrong one is Mg's.", "Other dopants weren't checked, nor the effects of vacancies or strain.", "VASP's r²SCAN+rVV10 differs by 6% on 23 energies (of 36 meV per formula unit on average).", "In undoped crystals, on 33 energies (of 47 meV per formula unit on average), the differences from the RPA are 6% for r²SCAN+rVV10, 33% for r²SCAN, 13% for PBEsol, 35% for LDA and 50% for HSE06.", "A doped cell's stress-free phases are searched twice, the second time harder. So a lower form may remain.", "Another quasi-random arrangement of the dopants changed 84 energies between phases by 24% on average, and 28 meV per formula unit at most."], "doubts": ["Some of these results are doubtful; see the notes after them."], "energy_over_the_polar_phase_meV_per_formula_unit": {"monoclinic (P2₁/c)": {"r²SCAN+rVV10": -26.9, "r²SCAN": -42.0, "PBEsol": -40.7, "LDA": -30.5, "HSE06": -50.4, "methods_agree_on_the_sign": "yes"}, "antipolar orthorhombic (Pbca)": {"r²SCAN+rVV10": -19.2, "r²SCAN": -16.0, "PBEsol": -18.4, "LDA": -20.7, "HSE06": -13.9, "methods_agree_on_the_sign": "yes"}, "tetragonal (P4₂/nmc)": {"r²SCAN+rVV10": 48.5, "r²SCAN": 49.0, "PBEsol": 46.3, "LDA": 40.1, "HSE06": 47.0, "methods_agree_on_the_sign": "yes"}}, "lowest_of_these": {"r²SCAN+rVV10": "monoclinic", "r²SCAN": "monoclinic", "PBEsol": "monoclinic", "LDA": "monoclinic", "HSE06": "monoclinic"}, "changes": {"from": "Hf0.75Zr0.25O2, stress-free", "the monoclinic (P2₁/c) phase's energy over the polar phase's, in meV per formula unit": {"r²SCAN+rVV10": 14.6, "r²SCAN": 16.7, "PBEsol": 17.9, "LDA": 16.3, "HSE06": 17.1, "methods_agree_on_the_sign": "yes"}, "the antipolar orthorhombic (Pbca) phase's energy over the polar phase's, in meV per formula unit": {"r²SCAN+rVV10": -0.9, "r²SCAN": -1.5, "PBEsol": -3.0, "LDA": -3.4, "HSE06": -1.9, "methods_agree_on_the_sign": "too close to tell"}, "the tetragonal (P4₂/nmc) phase's energy over the polar phase's, in meV per formula unit": {"r²SCAN+rVV10": -19.0, "r²SCAN": -20.4, "PBEsol": -16.5, "LDA": -13.6, "HSE06": -18.6, "methods_agree_on_the_sign": "yes"}, "the polar phase's gap, in eV": {"r²SCAN+rVV10": -3.64, "r²SCAN": -3.65, "PBEsol": -3.33, "LDA": -3.36, "HSE06": -4.27, "methods_agree_on_the_sign": "yes"}, "the polar phase's last filled and first empty levels, in eV": {"HSE06": [3.82, -0.46]}}, "phases": {"polar orthorhombic (Pca2₁)": {"search": "The last vacancy had 61 distinct sites, and r²SCAN+rVV10 refined 6.", "r²SCAN+rVV10": {"a_b_c_A": [5.233, 5.027, 5.023], "volume_per_cation_site_A3": 33.04, "by_element": {"Hf": {"coordination": 6.5, "bond_A": 2.128, "bader_charge_e": 2.64}, "Zr": {"coordination": 5.7, "bond_A": 2.139, "bader_charge_e": 2.32}, "O": {"coordination": 3.4, "bond_A": 2.129, "bader_charge_e": -1.37}}, "mean_anion_shifts_from_fluorite_A": {"tetragonal_along_a": 0.361, "polar_along_c": 0.303, "antipolar_along_c": 0.297}, "rms_shift_from_the_pure_phase_A": 0.05}, "r²SCAN": {"a_b_c_A": [5.247, 5.04, 5.04]}, "PBEsol": {"a_b_c_A": [5.227, 5.024, 5.017]}, "LDA": {"a_b_c_A": [5.183, 4.985, 4.971]}, "gap_eV": {"r²SCAN+rVV10": 1.04, "r²SCAN": 1.02, "PBEsol": 0.79, "LDA": 0.78, "HSE06": 1.55}, "lowest_sites_found": [{"what": "anion vacancy", "bonded_sites": ["Hf", "Hf", "Zr", "Zr"], "nearest_vacancy_A": 4.2}, {"what": "anion vacancy", "bonded_sites": ["Hf", "Zr", "Zr", "Zr"], "nearest_vacancy_A": 2.6}, {"what": "anion vacancy", "bonded_sites": ["Hf", "Hf", "Zr", "Zr"], "nearest_vacancy_A": 2.5}, {"what": "anion vacancy", "bonded_sites": ["Hf", "Zr", "Zr"], "nearest_vacancy_A": 2.5}]}, "monoclinic (P2₁/c)": {"search": "The last vacancy had 61 distinct sites, and r²SCAN+rVV10 refined 6.", "r²SCAN+rVV10": {"a_b_c_A": [5.224, 5.08, 5.201], "angles_deg": [90.0, 90.0, 98.8], "volume_per_cation_site_A3": 34.1, "by_element": {"Hf": {"coordination": 6.6, "bond_A": 2.126, "bader_charge_e": 2.66}, "Zr": {"coordination": 5.5, "bond_A": 2.128, "bader_charge_e": 2.23}, "O": {"coordination": 3.4, "bond_A": 2.127, "bader_charge_e": -1.36}}}, "r²SCAN": {"a_b_c_A": [5.266, 5.106, 5.197], "angles_deg": [90.0, 90.0, 99.1]}, "PBEsol": {"a_b_c_A": [5.235, 5.084, 5.191], "angles_deg": [90.0, 90.0, 99.2]}, "LDA": {"a_b_c_A": [5.174, 5.035, 5.159], "angles_deg": [90.0, 90.0, 99.0]}, "gap_eV": {"r²SCAN+rVV10": 1.05, "r²SCAN": 1.02, "PBEsol": 0.79, "LDA": 0.77, "HSE06": 1.55}, "last_filled_and_first_empty_levels'_shifts_from_the_polar_phase_eV": {"HSE06": [-0.16, -0.17]}, "lowest_sites_found": [{"what": "anion vacancy", "bonded_sites": ["Zr", "Zr", "Zr"], "nearest_vacancy_A": 2.5}, {"what": "anion vacancy", "bonded_sites": ["Hf", "Zr", "Zr", "Zr"], "nearest_vacancy_A": 2.5}, {"what": "anion vacancy", "bonded_sites": ["Hf", "Zr", "Zr"], "nearest_vacancy_A": 2.7}, {"what": "anion vacancy", "bonded_sites": ["Hf", "Hf", "Zr", "Zr"], "nearest_vacancy_A": 2.9}]}, "antipolar orthorhombic (Pbca)": {"search": "The last vacancy had 61 distinct sites, and r²SCAN+rVV10 refined 6.", "r²SCAN+rVV10": {"a_b_c_A": [5.225, 5.002, 5.024], "volume_per_cation_site_A3": 32.83, "by_element": {"Hf": {"coordination": 6.6, "bond_A": 2.13, "bader_charge_e": 2.67}, "Zr": {"coordination": 5.7, "bond_A": 2.138, "bader_charge_e": 2.24}, "O": {"coordination": 3.4, "bond_A": 2.13, "bader_charge_e": -1.37}}}, "r²SCAN": {"a_b_c_A": [5.235, 5.017, 5.042]}, "PBEsol": {"a_b_c_A": [5.221, 4.998, 5.019]}, "LDA": {"a_b_c_A": [5.181, 4.958, 4.972]}, "gap_eV": {"r²SCAN+rVV10": 1.17, "r²SCAN": 1.14, "PBEsol": 0.9, "LDA": 0.87, "HSE06": 1.67}, "last_filled_and_first_empty_levels'_shifts_from_the_polar_phase_eV": {"HSE06": [0.04, 0.17]}, "lowest_sites_found": [{"what": "anion vacancy", "bonded_sites": ["Zr", "Zr", "Zr"], "nearest_vacancy_A": 2.5}, {"what": "anion vacancy", "bonded_sites": ["Hf", "Zr", "Zr", "Zr"], "nearest_vacancy_A": 2.5}, {"what": "anion vacancy", "bonded_sites": ["Hf", "Hf", "Hf", "Zr"], "nearest_vacancy_A": 4.1}, {"what": "anion vacancy", "bonded_sites": ["Hf", "Hf", "Zr", "Zr"], "nearest_vacancy_A": 3.6}]}, "tetragonal (P4₂/nmc)": {"search": "The last vacancy had 61 distinct sites, and r²SCAN+rVV10 refined 6.", "r²SCAN+rVV10": {"a_b_c_A": [5.158, 5.057, 5.054], "volume_per_cation_site_A3": 32.96, "by_element": {"Hf": {"coordination": 6.3, "bond_A": 2.127, "bader_charge_e": 2.67}, "Zr": {"coordination": 5.8, "bond_A": 2.155, "bader_charge_e": 2.28}, "O": {"coordination": 3.3, "bond_A": 2.134, "bader_charge_e": -1.37}}, "rms_shift_from_the_pure_phase_A": 0.2, "share_of_Hf_and_Zr_with_eight_bonds_of_those_that_vacancies_allow": 0.94}, "r²SCAN": {"a_b_c_A": [5.181, 5.072, 5.065]}, "PBEsol": {"a_b_c_A": [5.144, 5.054, 5.054]}, "LDA": {"a_b_c_A": [5.088, 5.009, 5.008]}, "gap_eV": {"r²SCAN+rVV10": 0.83, "r²SCAN": 0.85, "PBEsol": 0.57, "LDA": 0.53, "HSE06": 1.31}, "last_filled_and_first_empty_levels'_shifts_from_the_polar_phase_eV": {"HSE06": [0.01, -0.22]}, "lowest_sites_found": [{"what": "anion vacancy", "bonded_sites": ["Hf", "Zr", "Zr", "Zr"], "nearest_vacancy_A": 2.6}, {"what": "anion vacancy", "bonded_sites": ["Hf", "Zr", "Zr", "Zr"], "nearest_vacancy_A": 2.6}, {"what": "anion vacancy", "bonded_sites": ["Hf", "Hf", "Hf", "Zr"], "nearest_vacancy_A": 2.6}, {"what": "anion vacancy", "bonded_sites": ["Hf", "Zr", "Zr", "Zr"], "nearest_vacancy_A": 2.6}]}, "non-polar orthorhombic (Pbcn)": {"not_found": "The Pbcn phase wasn't found with fewer vacancies, so there was no cell to put these in."}}, "r²SCAN+rVV10_structure_of_the_polar_phase": {"cell_A": [[10.467, 0.0, 0.0], [0.0, 10.054, 0.0], [0.0, 0.0, 10.046]], "fractional_positions": {"Hf": "0.0173 0.0089 0.9978; 0.0132 0.0095 0.4973; 0.9831 0.2413 0.7489; 0.0173 0.5076 0.4992; 0.9816 0.7421 0.2520; 0.2332 0.0091 0.7472; 0.2679 0.2404 0.9997; 0.2697 0.2468 0.5037; 0.2332 0.5092 0.7519; 0.2673 0.7401 0.4945; 0.5143 0.0085 0.0007; 0.4821 0.2421 0.2506; 0.4855 0.2412 0.7519; 0.5148 0.5094 0.0017; 0.5177 0.5095 0.5009; 0.4852 0.7384 0.2469; 0.4828 0.7412 0.7521; 0.7319 0.0096 0.2508; 0.7337 0.0084 0.7508; 0.7665 0.2396 0.0001; 0.7659 0.2405 0.5016; 0.7334 0.5091 0.7516; 0.7662 0.7420 0.0002; 0.7654 0.7398 0.5005", "Zr": "0.9874 0.2400 0.2506; 0.0165 0.5065 0.0006; 0.9835 0.7421 0.7494; 0.2332 0.0051 0.2533; 0.2375 0.5156 0.2422; 0.2640 0.7415 0.0008; 0.5143 0.0079 0.5006; 0.7344 0.5072 0.2500", "O": "0.1329 0.1458 0.1310; 0.1309 0.1465 0.6158; 0.1179 0.1463 0.8729; 0.0655 0.4162 0.1845; 0.1816 0.4074 0.4328; 0.0651 0.4131 0.6847; 0.1847 0.4076 0.9293; 0.1176 0.6448 0.3702; 0.1335 0.6455 0.6238; 0.1167 0.6460 0.8821; 0.0737 0.8991 0.1718; 0.1812 0.9129 0.4348; 0.0648 0.9138 0.6844; 0.1867 0.9164 0.9314; 0.3821 0.1034 0.1264; 0.3610 0.1109 0.3761; 0.3829 0.1065 0.6271; 0.3679 0.1040 0.8750; 0.3187 0.3420 0.1764; 0.4371 0.3393 0.4338; 0.3163 0.3404 0.6848; 0.4360 0.3369 0.9333; 0.3727 0.6011 0.3723; 0.3822 0.6058 0.6257; 0.3678 0.6009 0.8824; 0.4305 0.8416 0.4254; 0.3163 0.8399 0.6791; 0.4341 0.8379 0.9350; 0.6318 0.1459 0.1262; 0.6160 0.1451 0.3759; 0.6329 0.1450 0.6267; 0.6182 0.1451 0.8761; 0.5619 0.4142 0.1856; 0.6856 0.4110 0.4347; 0.5653 0.4119 0.6842; 0.6855 0.4123 0.9365; 0.6316 0.6457 0.1256; 0.6179 0.6454 0.3767; 0.6320 0.6460 0.6269; 0.6164 0.6452 0.8764; 0.5591 0.9125 0.1840; 0.6840 0.9106 0.4327; 0.5649 0.9101 0.6840; 0.6836 0.9114 0.9339; 0.8834 0.1019 0.1256; 0.8669 0.1037 0.3757; 0.8812 0.1045 0.6257; 0.8677 0.1032 0.8747; 0.8149 0.3366 0.1835; 0.9368 0.3345 0.4371; 0.8145 0.3380 0.6849; 0.9351 0.3336 0.9335; 0.8870 0.6095 0.1251; 0.8681 0.6028 0.3763; 0.8817 0.6032 0.6250; 0.8652 0.6058 0.8754; 0.8134 0.8397 0.1840; 0.9339 0.8372 0.4329; 0.8145 0.8385 0.6817; 0.9330 0.8405 0.9323"}}, "notes_on_the_results": {"doubts": ["Of the Hf and Zr that could have eight bonds in the tetragonal cell, fewer keep them in r²SCAN (69%) and PBEsol (69%) than in r²SCAN+rVV10 (94%). So that cell has distorted there, and part of the difference between the functionals is one of structure."]}, "run_times": ["one phase's search with PET-MAD, and its r²SCAN+rVV10 relaxations in our DFT code, 5 runs (96 atoms): 64 to 107 s each on 4 vCPUs (AMD EPYC).", "r²SCAN+rVV10 single points in our DFT code with a vacancy on each distinct site, and relaxations with steps from PET-MAD, 3 runs (95 atoms): 2,619 to 3,054 s each on 4 vCPUs (AMD EPYC).", "r²SCAN+rVV10 single points in our DFT code with a vacancy on each distinct site, and relaxations with steps from PET-MAD, 16 runs (92 to 95 atoms): 1,373 to 3,537 s each on 8 vCPUs (AMD EPYC).", "tighter r²SCAN+rVV10 relaxations of the phases in our DFT code, 4 runs (92 atoms): 81 to 207 s each on 8 vCPUs (Intel Xeon).", "r²SCAN+rVV10 single points in our DFT code, with a search for lower electronic states and Bader charges (92 atoms): 2,406 s on 16 vCPUs (AMD EPYC).", "the phases, bands and saddle relaxed again in r²SCAN, in our DFT code, with steps from PET-MAD (92 atoms): 48,942 s on 8 vCPUs (Intel Xeon).", "tighter r²SCAN relaxations of the phases in our DFT code (92 atoms): 733 s on 8 vCPUs (AMD EPYC).", "r²SCAN single points in our DFT code, with a search for lower electronic states (92 atoms): 2,268 s on 8 vCPUs (AMD EPYC).", "the phases, bands and saddle relaxed again in PBEsol, in our DFT code, with steps from PET-MAD (92 atoms): 25,744 s on 8 vCPUs (AMD EPYC).", "tighter PBEsol relaxations of the phases in our DFT code (92 atoms): 471 s on 8 vCPUs (Intel Xeon).", "PBEsol single points in our DFT code, with a search for lower electronic states (92 atoms): 1,137 s on 8 vCPUs (Intel Xeon).", "the phases, bands and saddle relaxed again in LDA, in our DFT code, with steps from PET-MAD (92 atoms): 22,631 s on 8 vCPUs (AMD EPYC).", "tighter LDA relaxations of the phases in our DFT code (92 atoms): 289 s on 8 vCPUs (Intel Xeon).", "LDA single points in our DFT code, with a search for lower electronic states (92 atoms): 1,593 s on 8 vCPUs (Intel Xeon).", "HSE06 single points in our DFT code, with a search for lower electronic states (92 atoms): 311 s on one H200."]}